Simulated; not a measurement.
{"formula": "Bi5Al2O12", "space_group": "C2/m", "property": "magnetic ground state among collinear orders", "method": {"name": "r²SCAN", "program": "dft", "known_error": "On oxides and halides that come out as metals without a U in our tests, it told rightly whether a magnet has a net moment or is an antiferromagnet in 25 of 44, and gave moments to 32 of 38 that have no magnetic order. Its competing phases and elements may have used one too. Put on one zero, their energies agreed within 0.13 meV per atom in nine of ten, but about one magnetic run in fifty ended in another state."}, "notes": ["The moments are spins alone, and a site's is that within a sphere whose radius is about 0.4 of its atom's shortest bond.", "A label such as Bi2 counts that element's sites, in the structure's order.", "The values with spin–orbit coupling rest on a further run, with no atom moved and the spins started along c. All the others leave it out.", "Without a U, r²SCAN can turn an insulating oxide or halide with moments into a metal.", "r²SCAN can give a metal moments that are too large, or that the real one lacks, and can choose the wrong order."], "caution": "Some of these results are doubtful; see the notes after them.", "values": {"magnetic_order": "ferromagnetic", "kind_of_order_is_decided_in_this_method": false, "net_moment_μB_per_formula_unit": 0.99, "magnetisation_T": 0.046, "site_moments_μB": {"Bi2": 0.04, "O3": 0.08, "O4": 0.1}, "spin_polarisation_at_fermi_level_percent": -72, "with_spin_orbit": {"net_spin_moment_μB_per_formula_unit": 0.99}, "without_it_on_the_same_k_points": {"net_spin_moment_μB_per_formula_unit": 0.99}, "list_of_orders": [{"order": "parallel spins", "energy_meV_per_magnetic_atom": 0}, {"order": "no moments", "energy_meV_per_magnetic_atom": 2.7}]}, "structure": {"cell": {"a": 12.463, "b": 5.971, "c": 7.015, "beta": 106.53}, "sites": [["Bi", "2a", 0, 0, 0], ["Bi", "4i", 0.3134, 0, 0.6581], ["Bi", "4i", 0.3224, 0, 0.152], ["Al", "4h", 0, 0.2347, 0.5], ["O", "4i", 0.0016, 0, 0.6838], ["O", "4i", 0.4999, 0, 0.679], ["O", "8j", 0.1298, 0.2386, 0.0667], ["O", "8j", 0.158, 0.2667, 0.5791]], "relaxed_in": "r²SCAN", "starting_structure": "a calculated one from the Alexandria database"}, "ground_state": {"method": "r²SCAN", "program": "dft", "energy_above_hull_meV_per_atom": 76}, "notes_on_the_results": {"notes": ["By their coarse meshes of k-points, the list's energies can be several meV off.", "The polarisation is averaged over about 0.1 eV, and is negative since it favours the minority spin.", "The magnetic order is undecided, since no order with opposed spins was tried. The values are for parallel spins.", "This is the lowest state found from two collinear starts. The list's distances and energies, per magnetic atom, are from rougher runs with fewer k-points, on the structure relaxed from parallel spins. With the two compared states relaxed and with the full k-points, the best other state lies 2.0 meV per magnetic atom higher. The atoms that count as magnetic here are 2/3 of the O.", "The majority spin has a gap of 1.29 eV, with the Fermi level within 0.05 eV of its lower edge.", "By the formula's charges, its Bi has a partly filled s shell, so in the real crystal those ions may split into two valences, and have no moments. In our tests the lowest forms of BaBiO₃, SrBiO₃ and BiO₂ had two Bi sites and no moments."]}}